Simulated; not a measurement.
{"formula": "Cs2SrCaSb2", "space_group": "P-4m2", "property": "band gap", "method": {"name": "HSE06, without phonons or spin–orbit coupling, but for the values that name the coupling", "program": "dft", "known_error": "In our tests on 150 semiconductors to which it gave 1 to 4 eV, HSE06 missed the measured gap by 0.3 eV on average, and was up to about 1 eV too narrow in ionic ones."}, "notes": ["The change that spin–orbit coupling makes to the gap is from HSE06 made self-consistent with it.", "In our tests on 16 gaps under 4 eV, HSE06 with the coupling was 0.2 eV narrower than measured on average, and it can be 1 eV narrower in an ionic crystal."], "structure": {"cell": {"a": 5.542, "c": 8.771}, "sites": [["Cs", "2g", 0, 0.5, 0.3679], ["Sr", "1a", 0, 0, 0], ["Ca", "1b", 0.5, 0.5, 0], ["Sb", "2g", 0, 0.5, 0.8078]], "relaxed_in": "r²SCAN+rVV10", "starting_structure": "a calculated one from the Open Quantum Materials Database"}, "values": {"band_gap_eV": 2.18, "gap_type": "indirect", "valence_top_at": "M", "conduction_bottom_at": "Γ", "least_direct_gap_eV": 2.27, "least_direct_gap_at": "Γ", "band_gap_with_spin_orbit_eV": 2.09, "least_direct_gap_with_spin_orbit_eV": 2.13}, "ground_state": {"method": "r²SCAN+rVV10", "program": "dft", "energy_above_hull_meV_per_atom": 10, "band_gap_eV": 1.95, "band_gap_with_spin_orbit_eV": 1.87, "magnetic_order": "none"}, "run_times": {"this_property": ["HSE06 single point with band energies, 2 runs (6 atoms, bands at 1 k-point): 14 s (32 k-points) and 16 s (18 k-points) on 16 vCPUs (Intel Xeon).", "HSE06+SOC single point with band energies (6 atoms, 18 k-points, bands at 1 k-point): 45 s on 16 vCPUs (Intel Xeon).", "Together these used 20 vCPU-minutes."]}}